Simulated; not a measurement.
{"formula": "Mn3Ga2O8", "space_group": "C2/m", "property": "lattice thermal conductivity", "of": {"temperature_K": 600}, "method": {"name": "the phonons' Boltzmann equation with three-phonon, four-phonon and isotope scattering but none by spins, and wave-like tunnelling between branches, on forces from r²SCAN+U", "program": "The DFT code, phono3py 4.13 and FourPhonon 1.3, with our own scripts for the force constants", "known_error": "In our test of r²SCAN near 300 K on 44 crystals that are bonded in three dimensions, it lay typically 13% above single crystals' measured values and 50% above polycrystals', and one in ten was off by a factor of 2. None of those was a metal or a magnet, or held hydrogen."}, "notes": ["The crystal is taken as perfectly ordered, and any mixing of its elements on one kind of site, as in a solid solution, would usually lower the conductivity, and greatly if their masses differ widely.", "The conductivity is a mean over directions, for the perfect lattice as it is at 0 K, whether or not that survives to this temperature.", "The force constants were fitted to the forces in 54 randomly displaced supercells, with Born charges found by perturbation theory with PBEsol+U, on the crystal as relaxed in that, with a U of 3.9 eV on Mn.", "The strongest bonds set the cubic forces' share, which says little of a loosely held atom.", "The carriers' medians are weighted by the heat that each mode carries, and that of the free path needn't be the product of the other two. These medians follow whichever modes still carry the heat, so more scattering can raise them.", "The carriers' speed along a direction is only its part that way, and the figures that name no direction are of the mean.", "Branches are counted from the lowest at each wavevector.", "The phonons' mesh has 630 wavevectors, and a listed mode's share of the heat is that of all its equivalent wavevectors together. The modes nearest Γ also stand for the longer waves that the mesh misses, so their shares, and those of the lowest frequencies, depend on the mesh.", "Tunnelling between branches is in the conductivity, and is left out of the shares of the heat and of the medians.", "An element's sites are numbered in the order in which the structure lists them.", "The heat capacity and the diffusivity too are the vibrations' alone.", "Wavevectors q are in the reciprocal axes of the conventional cell.", "The remaining notes are on the crystal's structure and ground state.", "In our tests on oxides, the gap in r²SCAN with a U missed measured ones by 0.5 eV on average, and was about as often too wide as too narrow.", "r²SCAN+U can choose the wrong magnetic order, or give one to a crystal that really has none."], "structure": {"cell": {"a": 9.516, "b": 5.592, "c": 5.311, "beta": 92.54}, "sites": [["Mn", "2a", 0, 0, 0], ["Mn", "4h", 0, 0.2524, 0.5], ["Ga", "4i", 0.2942, 0, 0.9292], ["O", "4i", 0.0907, 0, 0.325], ["O", "4i", 0.3928, 0, 0.6389], ["O", "8j", 0.1319, 0.2274, 0.882]], "relaxed_in": "r²SCAN+U (U = 1.7 eV on Mn)", "starting_structure": "a calculated one from the Alexandria database"}, "values": {"conductivity_W_per_m_K": 5.5, "conductivity_by_axis_W_per_m_K": {"a": 4.5, "b": 7.7, "c": 4.4}, "principal_conductivities_W_per_m_K": [3.5, 5.4, 7.7], "isotopically_pure_conductivity_W_per_m_K": 5.5, "conductivity_in_100_nm_grains_W_per_m_K": 4.2, "conductivity_by_axis_within_one_100_nm_grain_W_per_m_K": {"a": 3.4, "b": 6.0, "c": 3.2}, "frequency_below_which_heat_is_carried_in_100_nm_grains_cm-1": {"50%": 89, "90%": 352}, "percent_of_heat_by_the_lowest_three_branches_in_100_nm_grains": 65, "lattice_thermal_diffusivity_mm2_per_s": 1.6, "isochoric_heat_capacity_MJ_per_m3_K": 3.49, "heat_carriers": {"median_free_path_nm": 27, "median_speed_km_per_s": 3.7, "median_lifetime_ps": 5.8, "percent_of_heat_capacity_that_carries_half_the_heat": 0.6}, "heat_carriers_along_the_best_direction": {"median_speed_km_per_s": 3.0, "median_lifetime_ps": 5.0, "percent_of_heat_capacity_that_carries_half_the_heat": 0.44}, "heat_carriers_along_the_worst_direction": {"median_speed_km_per_s": 2.5, "median_lifetime_ps": 6.0, "percent_of_heat_capacity_that_carries_half_the_heat": 0.35}, "frequency_below_which_heat_is_carried_cm-1": {"50%": 76, "90%": 282}, "percent_of_heat_by_frequency_cm-1": {"0 to 50": 25, "50 to 100": 43, "100 to 150": 7, "150 to 200": 8, "200 to 250": 5, "250 to 300": 2, "300 to 350": 2, "350 to 400": 1, "400 to 450": 1, "450 to 500": 1, "over 500": 4}, "percent_of_heat_by_branch": {"1": 18, "2": 32, "3": 24, "4": 1, "5": 2, "6": 3, "7 to 39": 20}, "modes_that_carry_the_most_heat": [{"branch": 3, "at": "q = (0, 1/7, 0)", "equivalent_wavevectors": 2, "frequency_cm-1": 71, "speed_km_per_s": 8.0, "lifetime_ps": 18, "percent_of_heat": 4.6}, {"branch": 3, "at": "q = (0, 1/7, 1/9)", "equivalent_wavevectors": 4, "frequency_cm-1": 81, "speed_km_per_s": 7.3, "lifetime_ps": 9.5, "percent_of_heat": 3.2}, {"branch": 2, "at": "q = (0, 1/7, 0)", "equivalent_wavevectors": 2, "frequency_cm-1": 34, "speed_km_per_s": 4.0, "lifetime_ps": 43, "percent_of_heat": 2.9}, {"branch": 2, "at": "q = (0, 0, 1/9)", "equivalent_wavevectors": 2, "frequency_cm-1": 27, "speed_km_per_s": 3.9, "lifetime_ps": 58, "percent_of_heat": 2.8}, {"branch": 3, "at": "q = (1/5, 0, 0)", "equivalent_wavevectors": 2, "frequency_cm-1": 44, "speed_km_per_s": 6.1, "lifetime_ps": 20, "percent_of_heat": 2.4}, {"branch": 2, "at": "q = (1/5, 1/7, 0)", "equivalent_wavevectors": 4, "frequency_cm-1": 45, "speed_km_per_s": 4.3, "lifetime_ps": 18, "percent_of_heat": 2.1}, {"branch": 3, "at": "q = (1/5, 1/7, 0)", "equivalent_wavevectors": 4, "frequency_cm-1": 76, "speed_km_per_s": 7.5, "lifetime_ps": 5.8, "percent_of_heat": 2.1}, {"branch": 2, "at": "q = (1/5, 0, −1/9)", "equivalent_wavevectors": 2, "frequency_cm-1": 37, "speed_km_per_s": 4.0, "lifetime_ps": 41, "percent_of_heat": 1.9}], "heat_capacity_weighted_anharmonic_linewidth_percent_of_frequency": 3.6, "cubic_forces_at_classical_thermal_displacements_percent_of_harmonic": 21, "four_phonon_percent_of_heat_carrying_phonons_scattering": 13, "tunnelling_percent_of_conductivity": 12}, "ground_state": {"method": "r²SCAN+U", "program": "dft", "energy_above_hull_meV_per_atom": 12, "magnetic_order": "antiferromagnetic"}, "notes_on_the_results": {"notes": ["The direction of the lowest principal value lies 42° from the normal to a and b.", "The forces are those of the antiferromagnetic state that was calculated, at 0 K. Its spins or orbitals then have less symmetry than the crystal, so the fit averages the force constants over their domains, and misses the harmonic forces by 0.6%. Heat that the spins carry is left out, and so is their scattering of phonons. That scattering would lower the lattice's part, above all where the spins are disordered. In our test at 300 K, MnF₂, MnO and MnTe, and NiO and Fe₂O₃ with a U, came out at 0.7 to 1.4 times their measured conductivities, but Cr₂O₃ at 3.4 times.", "The conductivity would be 15% higher without four-phonon scattering, and unchanged in the relaxation-time approximation.", "Our own correction for the longest sound waves, which phono3py's mesh samples poorly, gives 14% of the conductivity.", "The grains' walls are taken to scatter every phonon. The conductivity in grains includes 0.66 W/(m K) of tunnelling, which was calculated again with the walls' scattering added to the modes' widths. The values by axis within one grain include tunnelling.", "Tunnelling isn't calculated again for the mean values without four-phonon scattering and with one isotope of each element, but is held at 0.66 W/(m K).", "By the fitted force constants, the lowest optical mode at Γ is 138 cm⁻¹, with 96% of its kinetic energy on Mn (96% on Mn2); and the lowest mode of the waves that double the cell, at q = (1, 0, 1/2), is 77 cm⁻¹, with 42% of its kinetic energy on Mn (42% on Mn2), 34% on Ga and 24% on O. A mode can be low because its atoms are heavy, so these shares needn't show which atom is held most loosely.", "A separate calculation of its harmonic spectrum, by frozen waves, found no imaginary mode at its own wavevectors."]}, "run_times": {"this_property": ["Drawing of randomly displaced supercells: 3 s on 4 vCPUs (Intel Xeon).", "r²SCAN+U single point, 58 runs (spin-polarised): from 33 s (104 atoms, 6 k-points) to 2.2 min (130 atoms, 12 k-points) on 16 vCPUs (AMD EPYC), summing to 66 min.", "PBEsol+U single point, 3 runs (26 atoms, spin-polarised): from 6 s (32 k-points) to 18 s (147 k-points) on 16 vCPUs (AMD EPYC), summing to 31 s.", "PBEsol+U search for the lowest filling of the orbitals (26 atoms, 8 k-points, spin-polarised, light settings): 13 s on 4 vCPUs (AMD EPYC 7R13).", "PBEsol+U relaxation (26 atoms, 32 k-points, spin-polarised, 5 steps): 4 s on one H100 GPU.", "PBEsol+U single point with band energies (26 atoms, 147 k-points, bands at 132 k-points, spin-polarised): 37 s on 16 vCPUs (AMD EPYC).", "PBEsol+U single point with band energies (26 atoms, 147 k-points, bands at 36 k-points, spin-polarised): 49 s on 4 vCPUs (Intel Xeon 6975P-C).", "PBEsol+U DFPT permittivity and Born charges with their ground state (26 atoms, 90 k-points, 360-point k-mesh for the field's response in a reduced basis, spin-polarised): 19 min on 32 vCPUs (Intel Xeon).", "phono3py and FourPhonon, phonon Boltzmann transport with three-phonon scattering and randomly sampled four-phonon processes, after a fit of force constants to given forces (13 atoms, 630 three-phonon q-points): 7.1 min on 16 vCPUs (AMD EPYC).", "Together these used 30 vCPU-hours and 4 s of an H100."]}}